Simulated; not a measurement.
{"formula": "Zr2Al4C5", "space_group": "R-3m", "property": "surface energy and work function", "of": {"face": "(0 1 -1 5)", "termination": "Al, with 2 C at 0.63 Å beneath it as cut"}, "method": {"name": "r²SCAN on a slab", "program": "dft", "known_error": "In our r²SCAN tests, work functions were 0.2 eV too low on average and up to 0.7 (37 faces of 16 crystals), and five elements' mean surface energies within 21% of measurement; compounds' are untested."}, "notes": ["The surface stress is rough: in our test on one face of a metal, it went from 0.8 to 1.9 N/m with the mesh and the thickness.", "The cut isn't flat, but goes round some atoms.", "The cut breaks 12.4 Zr–Zr (3.33 to 3.34 Å), 8.3 Al–C (1.96 to 2.13 Å), 8.3 Zr–Al (3.00 Å), 8.3 Zr–C (2.36 to 2.38 Å) and 2.1 Al–Al (2.66 Å) bonds per nm², for the two new faces together.", "The slab is bare and stoichiometric. A learned potential (PET-OMat) chose its cut and starting positions, from which r²SCAN relaxed it. A reconstruction may have been missed, and no other thickness was tried.", "The remaining notes are on the crystal's structure and ground state.", "A measured crystal that otherwise matches it is reported with a distortion to a lower symmetry, which the calculated one lacks."], "structure": {"cell": {"a": 3.342, "c": 41.013}, "sites": [["Zr", "6c", 0, 0, 0.3665], ["Al", "6c", 0, 0, 0.0891], ["Al", "6c", 0, 0, 0.1891], ["C", "3a", 0, 0, 0], ["C", "6c", 0, 0, 0.1363], ["C", "6c", 0, 0, 0.2662]], "relaxed_in": "r²SCAN", "starting_structure": "a measured one from the Crystallography Open Database", "slab": {"atoms": 44, "thickness_A": 10.9, "surface_cell": {"a": 3.34, "b": 14.59, "gamma": 83.4}}}, "values": {"surface_energy_J_per_m2": 1.71, "work_function_eV": 4.15, "tensile_surface_stress_averaged_over_directions_N_per_m": 0.9, "outer_atoms_move_out_from_slab_middle_A": {"Al": -0.24}}, "ground_state": {"method": "r²SCAN", "program": "dft", "energy_above_hull_meV_per_atom": 28, "magnetic_order": "none"}, "notes_on_the_results": {"notes": ["The remaining notes are on the crystal's structure and ground state.", "The crystal's relaxation began in space group R3m with 11 atoms in the primitive cell, and ended within 0.03 Å of the higher symmetry of space group R-3m."]}, "run_times": {"this_property": ["The learned potential PET-OMat, screening and relaxations of candidate slabs, 3 runs (at most 112 atoms): from 70 s (1 face) to 4.6 min (13 faces) on 16 vCPUs (AMD EPYC), summing to 7.0 min.", "r²SCAN relaxation in a fixed cell, 3 runs (cell with vacuum): from 8 s (11 atoms, 121 k-points, 4 steps) to 3.5 min (44 atoms, 33 k-points, 7 steps) on 16 vCPUs, summing to 5.5 min.", "r²SCAN single point (11 atoms, 289 k-points, cell with vacuum): 7 s on 4 vCPUs (AMD EPYC).", "r²SCAN single point, 5 runs: from 14 s (11 atoms, 1,445 k-points) to 89 s (44 atoms, 68 k-points, cell with vacuum) on 16 vCPUs, summing to 3.5 min.", "Together these used 4.3 vCPU-hours.", "These runs were for 3 cuts of its faces together."]}}